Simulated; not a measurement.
{"film": "amorphous In–Ga oxide (In:Ga = 2:1)", "defect": "an oxygen vacancy", "method": "Plane-wave PAW DFT in VASP 6.6.1, with the potentials In_d, Ga_d_GW, Zn, O and H, at 450 eV, in a periodic amorphous cell of about 72 metal atoms, made self-consistent at the one k-point (¼, ¼, ¼). Each run begins with a rough one in PBEsol, which in a charged cell gives a BRMIX warning, as it starts from neutral atoms. Every run is a single point at a structure that r²SCAN relaxed in our DFT code, in a cell that a learned potential had quenched. A defect's structure is a minimum from a search about one site. It needn't be the lowest there, nor its charge the stable one. The cell has one defect for about 100 O, and a uniform background cancels any charge. Its O are matched to the perfect film's by the least movement, which also names any vacant site, and a distance from the defect is from the nearest of that site and its H. r²SCAN and LAK are meta-GGAs, and HSE06 is a screened hybrid. A shift is a core electron's binding energy, as XPS sees it, less its element's mean in the perfect cell. An initial-state shift has no hole, and is that of the depth of r²SCAN's 1s level, for the metals too. A shift with the hole comes from the cost in total energy of taking an electron from one atom's O 1s, In 3d, Ga 2p or Zn 2p shell and out of the cell, while the valence electrons relax, without spin, and the atoms and the other core electrons are held. That cost less the 1s level's depth is set against its mean over eight O, or two atoms of that metal, drawn at random from the perfect cell, and the difference is added to the initial-state shift. A defect's cell is aligned with the perfect one on the levels of the half of the atoms that lie furthest from the defect. The atoms described are any hydroxyl's O, the nearest metal to any H on metal and, where electrons are trapped, the nearby metal or pair of metals whose spheres gain most s electrons in r²SCAN. Beside an H, those must also match the metals that hold the electrons in our DFT code. If that leaves no O or no metal, the most changed one is added, which is that within 4 Å whose 1s level the defect moves most, up or down. In, Ga and Zn count as bonded to O within 2.65, 2.35 and 2.5 Å, and to H within 2.45, 2.2 and 2.25, and H to O within 1.3.", "film's_making": "The film is modelled by 8 cubic, periodic and stoichiometric cells of 180 atoms, with no surface and no hydrogen of their own. A learned potential cooled each from a melt, at 10 K/ps from 1,900 to 700 K, at no pressure. r²SCAN relaxed the cells to zero pressure, though a cube keeps a shear stress of about 1 GPa, and aged them: it put a vacancy (neutral, and +2) or a proton at each O, or a hydride beside each metal atom, relaxed, undid that and relaxed again, and kept any form that was over 0.04 eV lower with no O–O or metal–metal bond. A wider search can still find lower ones. A sputtered or ALD film isn't made so, and its structure may differ.", "known_errors": "An initial-state shift can have the wrong sign beside a defect: in our first 450 or so defects, r²SCAN's hole added 0.4 to 1.0 eV at a hydroxyl, and took 0.3 to 1.0 eV from a metal with trapped electrons, 0.2 ± 0.1 from a hydride's metal and 0.1 ± 0.2 from an O beside a vacancy. Beside a charged defect that was alone, with no free carriers, the shifts would be roughly 0.2 eV higher for each positive charge and lower for each negative one, which can be 100% of them, and that isn't added. The few drawn atoms leave the zero of the shifts with a hole unsure by about 0.04 eV, or 8% of a shift of 0.5 eV. In five defects' cells, a cutoff of 600 eV or four k-points moved r²SCAN's shifts by at most 0.01 eV, or 2% of their mean size. Between gases, such shifts were within about 5% of those of PySCF with all electrons, though each metal had only two or three gases. No larger cell was tried, and no second code has repeated a film.", "lab_check": "Against hydroxyls' measured O 1s shifts in eight crystalline hydroxides and oxyhydroxides, r²SCAN's were 14% (0.16 eV) off on average, mostly too small, which passes our bar of 25%. LAK's and HSE06's were 12% off. In amorphous InGaZnO₄, ZnGa₂O₄ and ZnAl₂O₄, seven separations of O 1s from a metal's line, less the same in that metal's own oxide, were 92% (0.23 eV) off in r²SCAN, which misses that bar, though the sources themselves scatter by 0.1 to 0.3 eV. The shifts of metal–metal bonds in GaSe and InSe had the right sign and were 33% too small, but are too few for a test. No shift at a vacancy or a hydride was checked.", "series": "XPS shifts: oxygen vacancies in amorphous In–Ga oxide (In:Ga = 2:1)", "cell": {"name": "cell 1, site 159", "atoms_with_no_defect": "In48 Ga24 O108", "side_Å": 13.25, "film's_density_g/cm³": 6.44}, "charge": "0", "metals_about_the_vacant_site_in_the_perfect_film": "In2Ga", "atoms_within_4_Å_of_the_defect_or_described_below,_by_their_numbers_in_this_cell,_xyz_in_Å": "the vacant site: 0.00 0.00 0.00; In 17: 1.22 -0.18 1.17; In 23: -0.76 -1.52 -0.35; O 154: 0.61 0.97 -1.63; Ga 50: -0.32 2.36 -0.95; O 112: -0.09 2.81 0.82; O 84: -2.13 1.91 -0.95; O 152: -2.21 0.86 1.88; O 102: -2.87 -1.01 -0.05; O 175: -1.42 -1.32 -2.36; Ga 70: 2.41 1.08 -1.63; O 133: 3.12 0.09 -0.20; O 103: -0.66 -2.47 1.81; O 139: 0.77 -3.01 -0.50; Ga 49: -3.17 0.87 0.29; O 121: 0.46 -0.40 3.34; In 31: -1.56 -0.78 2.91; O 127: 2.27 1.42 2.12; O 163: 2.55 -1.88 1.50", "about_this_form": ["In r²SCAN this form's highest filled level lies over the conduction edge or within 0.3 eV of it, so in a larger cell the band may take its electrons."], "atoms": [{"line": "O 1s of atom 154", "is": "the most changed O within 4 Å", "neighbours_(and_how_many_O_each_metal_has)": "Ga at 1.80 Å (4 O), Ga at 1.81 Å (4 O)", "from_the_defect_Å": 1.99, "in_the_perfect_film": "Ga at 1.85 Å (4 O), Ga at 1.86 Å (4 O), In at 2.21 Å (4 O)", "moved_from_there_Å": 0.95, "initial-state_shift_in_r²SCAN_eV": -0.64, "of_which_the_change_from_the_perfect_film_eV": -0.77, "shift_with_the_hole_eV": {"r²SCAN": -0.62, "LAK": -0.66, "HSE06": -0.71}}, {"line": "In 3d of atom 17", "is": "a metal with a share of the trapped electrons", "neighbours": "O at 2.14, 2.19, 2.31 and 2.36 Å; nearest metal In at 2.84 Å", "from_the_defect_Å": 1.7, "in_the_perfect_film": "O at 2.02, 2.07, 2.09, 2.14 and 2.26 Å; nearest metal In at 3.21 Å", "moved_from_there_Å": 0.32, "s_electrons_gained_in_r²SCAN": 0.15, "initial-state_shift_in_r²SCAN_eV": 0.01, "of_which_the_change_from_the_perfect_film_eV": 0.14, "shift_with_the_hole_eV": {"r²SCAN": -0.75, "LAK": -0.8, "HSE06": -0.85}}, {"line": "In 3d of atom 23", "is": "a metal with a share of the trapped electrons", "neighbours": "O at 2.12, 2.14, 2.19, 2.36 and 2.64 Å; nearest metal In at 2.84 Å", "from_the_defect_Å": 1.74, "in_the_perfect_film": "O at 2.10, 2.13, 2.14, 2.16, 2.24 and 2.24 Å; nearest metal In at 3.15 Å", "moved_from_there_Å": 0.36, "s_electrons_gained_in_r²SCAN": 0.09, "initial-state_shift_in_r²SCAN_eV": -0.09, "of_which_the_change_from_the_perfect_film_eV": 0.54, "shift_with_the_hole_eV": {"r²SCAN": -0.69, "LAK": -0.78, "HSE06": -0.77}}], "other_atoms_within_4_Å": {"columns": "the atom (and its neighbours), its distance from the defect in Å, its initial-state shift in r²SCAN, and the change in that from the perfect film, in eV", "rows": ["Ga 50 (4 O) 2.57 -0.46 -0.18", "O 112 (In2Ga) 2.92 -0.39 -0.03", "O 84 (InGa2) 3.02 0.05 -0.21", "O 152 (In2Ga) 3.03 -0.39 -0.03", "O 102 (In2Ga) 3.04 -0.33 0.04", "O 175 (In2Ga) 3.05 -0.34 0.01", "Ga 70 (4 O) 3.10 -0.50 -0.50", "O 133 (In3Ga) 3.12 -0.03 -0.31", "O 103 (In4) 3.14 -0.39 -0.27", "O 139 (In3) 3.15 -0.66 -0.06", "Ga 49 (5 O) 3.30 -0.08 -0.07", "O 121 (In4) 3.39 -0.36 -0.29", "In 31 (5 O) 3.39 -0.41 -0.14", "O 127 (In4) 3.42 -0.10 -0.15", "O 163 (In4) 3.51 -0.29 -0.39"]}, "initial-state_shifts_in_r²SCAN_of_the_cell's_107_O": {"mean_change_from_the_perfect_film_of_the_12_within_4_Å_eV": -0.21, "greatest_eV": {"here": 1.02, "at_the_same_sites_in_the_perfect_film": 1.0}, "number_over_+0.8_eV": {"here": 3, "at_the_same_sites_in_the_perfect_film": 2}}, "mean_seconds_for_one_hole_on_16_vCPUs,_with_the_last_two_starting_from_r²SCAN's_orbitals": {"the start in PBEsol": 257, "r²SCAN": 378, "LAK": 505, "HSE06": 2533}, "run_times": ["r²SCAN ground state, with core levels and field gradients, in VASP, 2 runs (179 to 180 atoms): 1,156 to 1,201 s each on 16 vCPUs (AMD EPYC).", "single points with a core hole in r²SCAN, then LAK, then HSE06, in VASP, 3 runs (179 atoms): 3,601 to 3,772 s each on 16 vCPUs (AMD EPYC, Intel Xeon).", "LAK ground state, with core levels and field gradients, in VASP (179 atoms): 915 s on 16 vCPUs (Intel Xeon).", "HSE06 ground state, with core levels and field gradients, in VASP (179 atoms): 3,566 s on 16 vCPUs (AMD EPYC)."]}